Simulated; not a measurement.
{"formula": "BaIr6Ga12", "space_group": "R-3m", "property": "orbital make-up of the electronic states", "method": {"name": "r²SCAN, with Löwdin's projections of the states", "program": "our DFT code", "known_error": "In our tests on 61 crystals, our DFT code and VASP agreed within 0.05 eV on a centre and 1 point on a share nine times in ten, but another choice of orbitals often changes a share by 10 to 60% of itself, and typically moves a centre by 0.1 eV, or by 0.3 for an early metal's d and 0.7 for a metal's p."}, "notes": ["Our DFT code projects the states on free atoms' orbitals, made orthogonal by Löwdin's method, and our own script averages over energy, so counts and shares are approximate.", "A shell's centre is the mean energy of the middle 80% of its filled states, over all its element's atoms, and its marks are the means around their 10% and 90% points. Its count includes its share of the bonds, so a formally empty shell has one too.", "Energies are from the Fermi level, and states are counted down to −12 eV, or −17 for Ba 5p, Ga 4s and Ga 4p. A shell may have gaps between its marks, so its centre is a mean and needn't be a level. Weight in a distant band can pull a mark far out, and the centre too.", "Densities of states are of both spins, and are converged to about 5%, except beside narrow peaks and in dips. Those at the Fermi level are averaged over about 0.1 eV, so beside a steep edge they take in its tail.", "The rest of the states lies in shells that aren't named, such as most elements' outer s, or in no orbital, as between the atoms. Most metals' empty p shells aren't projected on, so their neighbours' counts and shares take in part of that weight.", "The empty d shell of Ba is projected on for the shares, and not for the counts.", "The d shell of Ba is wide enough to take in part of the neighbours' states, so its weight at the Fermi level can be too high.", "These states are calculated without spin–orbit coupling, which would split Ba 5p and Ir 5d."], "values": {"filled_shells": {"Ba 5p": {"electrons_per_atom": 5.9, "centre_eV": -13.87, "lower_mark_eV": -14.0, "upper_mark_eV": -13.0}, "Ir 5d": {"electrons_per_atom": 8.1, "centre_eV": -2.68, "lower_mark_eV": -5.1, "upper_mark_eV": -1.0}, "Ga 4s": {"electrons_per_atom": 1.1, "centre_eV": -6.67, "lower_mark_eV": -9.9, "upper_mark_eV": -2.3}, "Ga 4p": {"electrons_per_atom": 2.1, "centre_eV": -3.85, "lower_mark_eV": -8.6, "upper_mark_eV": -0.7}}, "states_at_the_fermi_level_per_eV_per_atom": 0.26, "mean_states_per_eV_per_atom_in_ranges_from_the_fermi_level": {"−1.5 to 0 eV": 0.58, "−0.3 to 0 eV": 0.38, "0 to 0.3 eV": 0.21, "0 to 1.5 eV": 0.18}, "shares_at_the_fermi_level_percent": {"Ga 4p": 48, "Ir 5d": 32, "Ga 4s": 8, "Ba 5d": 4, "the rest": 7}, "states_at_the_fermi_level_per_eV_per_atom_of_its_element": {"Ba 5d": 0.22, "Ir 5d": 0.27, "Ga 4s": 0.035, "Ga 4p": 0.2}}, "structure": {"cell": {"a": 11.491, "c": 8.609}, "sites": [["Ba", "3a", 0, 0, 0], ["Ir", "18h", 0.1366, 0.8634, 0.5928], ["Ga", "18g", 0.3823, 0, 0.5], ["Ga", "18h", 0.096, 0.904, 0.3183]], "relaxed_in": "r²SCAN", "starting_structure": "a calculated one from the Alexandria database"}, "ground_state": {"method": "r²SCAN", "program": "our DFT code", "energy_above_hull_meV_per_atom": 1, "magnetic_order": "none"}, "notes_on_the_results": {"notes": ["Within 1.5 eV of the Fermi level the density of states, per eV and atom and averaged over about 0.1 eV, is highest (0.83) at the lower end of that range. Within 1.5 eV of the Fermi level it is lowest (0.10) at +1.15 eV."]}, "run_times": {"this_property": ["Our DFT code, r²SCAN single point with density of states, 2 runs (19 atoms, 6×6×6 k-mesh, 10×10×10 k-mesh for the density of states): 44 to 69 s each on 16 vCPUs.", "Of these, the runs added for the analysis of the shells (methods run: r²SCAN) used 12 vCPU-minutes.", "Of these, the runs added for the analysis of the Fermi level (methods run: r²SCAN) used 18 vCPU-minutes.", "A calculation may also rest on runs that weren't added for it."]}}